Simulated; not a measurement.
{"material": "amorphous La₅₃Al₂₉Sr₁₈ oxynitride with 16% N", "nominal_atomic_percent": {"Al": 12.58, "La": 22.99, "N": 9.06, "O": 47.57, "Sr": 7.81}, "how_its_cells_were_made": "The learned potential PET-MAD-S 1.6 cooled 6 melts of about 100 atoms (starting temperature 3700 to 4400 K) at 82 to 96 K/ps, with its pressure corrected to DFT's, to 45% of their starting temperature, and then to 300 K in a few ps. VASP, in r²SCAN+rVV10 without spin, then relaxed each glass's atoms and volume at 0 K. Springs kept the hot anions from pairing. So fast a quench leaves more disorder than a real glass has, and the composition may really crystallise or unmix.", "cell": "Number 2 of 6. One cell's values scatter about the glass's.", "atoms_in_the_cell": {"Al": 13, "La": 22, "N": 9, "O": 47, "Sr": 8}, "structure": {"method": "A learned potential's quench, last relaxed in r²SCAN+rVV10 by our DFT code.", "cubic_cell_side_angstrom": 11.754, "positions_angstrom": {"Al": [[6.41, 2.37, 6.63], [6.85, 11.04, 6.59], [10.95, 11.08, 0.87], [3.08, 2.02, 11.06], [3.36, 5.88, 3.8], [4.64, 3.66, 8.81], [1.94, 0.33, 4.97], [11.08, 7.85, 8.09], [11.63, 2.32, 0.08], [2.27, 4.44, 10.67], [11.34, 9.93, 3.94], [7.47, 6.23, 11.03], [6.91, 9.33, 11.62]], "La": [[1.32, 7.87, 2.48], [2.82, 3.37, 5.51], [9.69, 3.83, 5.86], [8.46, 2.23, 1.18], [10.04, 5.12, 2.21], [7.96, 10.72, 2.88], [4.86, 0.7, 3.81], [11.29, 1.22, 3.25], [3.06, 6.27, 7.9], [2.02, 3.68, 1.95], [1.59, 9.53, 6.58], [0.54, 2.79, 8.19], [5.7, 0.35, 11.51], [4.3, 9.51, 9.24], [4.85, 8.82, 5.11], [9.79, 8.23, 0.51], [8.79, 8.16, 5.45], [4.34, 7.51, 0.55], [10.24, 5.2, 10.0], [8.53, 2.16, 9.18], [3.82, 0.77, 7.68], [8.85, 9.6, 9.18]], "N": [[1.43, 2.83, 10.99], [5.1, 9.7, 11.64], [7.83, 9.0, 1.41], [4.92, 2.09, 5.59], [3.28, 10.85, 4.81], [9.6, 10.04, 4.34], [8.07, 9.78, 7.09], [11.4, 3.12, 1.78], [0.09, 10.16, 2.18]], "O": [[6.35, 10.79, 4.82], [2.56, 5.43, 0.34], [6.62, 7.17, 5.31], [0.93, 7.42, 7.54], [0.39, 8.48, 4.61], [9.88, 6.94, 7.2], [3.77, 7.47, 3.18], [4.21, 4.49, 3.09], [10.1, 2.76, 11.0], [3.69, 8.39, 7.02], [2.37, 10.58, 8.48], [0.33, 0.57, 0.28], [10.56, 1.0, 8.51], [1.28, 5.21, 9.46], [9.9, 1.9, 4.8], [0.36, 11.27, 4.94], [2.03, 1.66, 3.74], [2.28, 8.76, 0.64], [0.49, 3.9, 6.24], [9.67, 0.28, 1.66], [10.68, 7.56, 9.8], [7.11, 2.23, 11.12], [3.67, 1.8, 0.97], [9.85, 5.69, 4.41], [7.34, 3.85, 6.3], [7.81, 4.04, 2.39], [7.98, 5.19, 9.68], [11.48, 6.77, 1.23], [8.98, 5.99, 0.2], [11.11, 9.63, 7.9], [6.0, 5.94, 0.13], [5.07, 5.28, 8.41], [6.56, 0.87, 1.96], [10.05, 3.73, 8.21], [7.48, 10.78, 10.64], [3.11, 3.3, 7.91], [3.38, 5.71, 5.54], [5.37, 10.84, 7.51], [3.66, 0.65, 10.17], [1.81, 1.23, 6.52], [5.82, 2.44, 8.35], [3.48, 7.52, 9.93], [3.93, 3.56, 10.47], [7.49, 7.97, 10.49], [1.65, 5.51, 3.45], [10.55, 10.2, 11.16], [7.54, 0.96, 6.84]], "Sr": [[0.31, 11.25, 9.61], [2.37, 11.05, 1.23], [1.22, 7.38, 10.77], [7.11, 6.01, 7.62], [0.28, 6.2, 5.48], [5.47, 3.82, 0.87], [6.45, 4.93, 4.21], [9.93, 11.61, 6.35]]}}, "density": {"method": "The volume that VASP's r²SCAN+rVV10 gave after the learned potential's quench.", "known_error": "It was 4% from the measured density (root mean square) in 45 oxide glasses and dense films.", "g_per_cm3": 5.1}, "thermal_conductivity": {"method": "Calculated by the harmonic theory of Allen and Feldman, in r²SCAN+rVV10 without spin, by our plane-wave PAW DFT code. That relaxed the cell's atoms again at its volume, to 0.003 eV/Å, and found its force constants by perturbation theory, at 500 eV and Γ. They were interpolated to 4×4×4 wavevectors, with the long-ranged forces of the Born charges. A mode's diffusivity sums its couplings to the others by the heat flux, and we gave that sum's delta function a Gaussian's standard deviation of 0.93 meV, which is four spacings of the lower half of the modes. The modes have Bose–Einstein statistics, and the structure is frozen at every temperature. Anharmonicity, the long free paths of sound waves, any electrons' heat and a film's interfaces are left out.", "known_error": "It usually reads low, and it failed its check on films. For about 55 bulk oxide glasses at room temperature, it gave a median 0.8 of the measured value, and 0.65 to 1.1 for eight in ten. About a quarter of those were measured as diffusivities, which we multiplied by our own heat capacities. For 19 oxide and nitride films the median was 0.8 too, but that range was 0.5 to 1.6, and it predicted the changes between one laboratory's films no better than assuming none. In–Zn and In–Ga–Zn oxides read 0.45 to 0.75, and no oxide of Hf or Zr could be checked. Other temperatures are nearly unchecked, and the cold values can be much lower still, as Si₃N₄'s was at 100 K.", "cautions": ["Some of these results are doubtful; see the notes after them."], "at_300_k_w_per_m_k": 0.678, "along_x_y_and_z_at_300_k_w_per_m_k": [0.679, 0.669, 0.688], "by_temperature_w_per_m_k": {"100 K": 0.389, "150 K": 0.508, "200 K": 0.588, "250 K": 0.642, "300 K": 0.678, "400 K": 0.723, "500 K": 0.747, "600 K": 0.761}, "notes_on_the_results": {"cautions": ["In this cell, some interpolated modes away from Γ are imaginary, and are left out."]}}, "dielectric_response": {"method": "Perturbation theory in r²SCAN+rVV10 by our DFT code, on a shifted 2×2×2 mesh, with the ions' part from the harmonic modes at Γ. One soft mode can dominate that part in a cell.", "known_error": "These weren't themselves checked against measurements. In 356 oxide cells both constants were a median 2% above those of a method in VASP, whose static constant erred by about 25% against measured oxides. That one was 1.6 to 1.8 times too high for five of nine films with much La or Zr, and only 0.4 to 0.6 of the four highest measured constants, those of Nb₂O₅, SrTa₂O₆, LaLuO₃ and a bismuth borate.", "electronic_dielectric_constant": 4.0, "static_dielectric_constant": 18.5, "mean_born_charges_e": {"Al": 2.45, "La": 3.87, "N": -2.81, "O": -2.38, "Sr": 2.52}}, "run_times": ["r²SCAN+rVV10 relaxation, perturbation theory with a field and Allen–Feldman sums in our DFT code (99 atoms): 589 s on 16 vCPUs (AMD EPYC)."]}